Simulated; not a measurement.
{"formula": "Y2RhCu2", "space_group": "C2/m", "property": "orbital make-up of the electronic states", "method": {"name": "r²SCAN, with Löwdin's projections of the states", "program": "our DFT code", "known_error": "In our tests on 61 crystals, our DFT code and VASP agreed within 0.05 eV on a centre and 1 point on a share nine times in ten, but another choice of orbitals often changes a share by 10 to 60% of itself, and typically moves a centre by 0.1 eV, or by 0.3 for an early metal's d and 0.7 for a metal's p."}, "notes": ["Our DFT code projects the states on free atoms' orbitals, made orthogonal by Löwdin's method, and our own script averages over energy, so counts and shares are approximate.", "A shell's centre is the mean energy of the middle 80% of its filled states, over all its element's atoms, and its marks are the means around their 10% and 90% points. Its count includes its share of the bonds, so a formally empty shell has one too.", "Energies are from the Fermi level, and states are counted down to −12 eV, or −17 for Y 4d. A shell may have gaps between its marks, so its centre is a mean and needn't be a level. Weight in a distant band can pull a mark far out, and the centre too.", "Densities of states are of both spins, and are converged to about 5%, except beside narrow peaks and in dips. Those at the Fermi level are averaged over about 0.1 eV, so beside a steep edge they take in its tail.", "The rest of the states lies in shells that aren't named, such as most elements' outer s, or in no orbital, as between the atoms. Most metals' empty p shells aren't projected on, so their neighbours' counts and shares take in part of that weight.", "The d shell of Y is wide enough to take in part of the neighbours' states, so its weight in the filled states and at the Fermi level can be too high."], "values": {"filled_shells": {"Y 4d": {"electrons_per_atom": 2.1, "centre_eV": -2.21, "lower_mark_eV": -4.3, "upper_mark_eV": -0.3}, "Rh 4d": {"electrons_per_atom": 8.6, "centre_eV": -2.38, "lower_mark_eV": -3.9, "upper_mark_eV": -1.1}, "Cu 3d": {"electrons_per_atom": 9.7, "centre_eV": -3.13, "lower_mark_eV": -3.8, "upper_mark_eV": -1.9}}, "states_at_the_fermi_level_per_eV_per_atom": 0.5, "mean_states_per_eV_per_atom_in_ranges_from_the_fermi_level": {"−1.5 to 0 eV": 0.67, "−0.3 to 0 eV": 0.55, "0 to 0.3 eV": 0.49, "0 to 1.5 eV": 0.7}, "shares_at_the_fermi_level_percent": {"Y 4d": 53, "Rh 4d": 13, "Cu 3d": 7, "the rest": 28}, "states_at_the_fermi_level_per_eV_per_atom_of_its_element": {"Y 4d": 0.66, "Rh 4d": 0.31, "Cu 3d": 0.084}}, "structure": {"cell": {"a": 9.956, "b": 3.987, "c": 10.791, "beta": 113.55}, "sites": [["Y", "4i", 0.0166, 0, 0.3419], ["Y", "4i", 0.1966, 0, 0.1221], ["Rh", "4i", 0.2861, 0, 0.6765], ["Cu", "4i", 0.3599, 0, 0.4488], ["Cu", "4i", 0.48, 0, 0.1068]], "relaxed_in": "r²SCAN", "starting_structure": "a calculated one from the Alexandria database"}, "ground_state": {"method": "r²SCAN", "program": "our DFT code", "energy_above_hull_meV_per_atom": 60, "magnetic_order": "none"}, "notes_on_the_results": {"notes": ["Within 1.5 eV of the Fermi level the density of states, per eV and atom and averaged over about 0.1 eV, is highest (1.51) at the lower end of that range. Within 1.5 eV of the Fermi level it is lowest (0.48) at +0.15 eV."]}, "run_times": {"this_property": ["Our DFT code, r²SCAN single point with density of states (10 atoms, 10×10×10 k-mesh, 18×18×18 k-mesh for the density of states): 2.3 min on 16 vCPUs (AMD EPYC)."]}}